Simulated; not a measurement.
{"step": "CH2CH2I* → C2H4* + I*", "face": "Rh(111)", "about": "Part of a network of reactions for the thermal atomic layer deposition of Rh on itself. The slab was cut from the crystal at rev-vdW-DF2's lattice (a = 3.811 Å), and is 6.6 Å thick, with its lowest 50% of atoms held. In rev-vdW-DF2's tests of this slab with Cl, CO and an adatom, a finer k-mesh than the energies' moved an energy of adsorption by up to 0.01 eV (0.6%), a wider cell (where the site was the same) by 0.04 eV (2.1%), and more held layers by 0.06 eV (3.0%), where the percentages are of those energies' mean size. The clean slab has no moment in rev-vdW-DF2, but r²SCAN+rVV10 has a magnetic state that is 3 meV an atom lower, which isn't used.", "method": "Plane-wave PAW DFT in our DFT code. rev-vdW-DF2 made the structures and vibrations, from starts that learned potentials proposed, and r²SCAN+rVV10, optB88-vdW and RPBE are single points on those structures. optB88-vdW is close kin to rev-vdW-DF2, so their agreement shows little, and RPBE has no dispersion, so it binds large fragments too weakly. A star marks what is adsorbed. Each fragment is alone in its cell on a clean face, where a film that grows is crowded and rough. Energies are electronic, with no zero-point energy unless they say so. The slab is Rh64, with its lowest 32 atoms held, in a cell of 1.01 nm² by 25 Å, with a dipole correction. Its k-mesh is 2×2 shifted for structures and 3×3 shifted for energies, which are extrapolated from a Gaussian smearing of 0.2 eV. Each energy had a search for lower electronic states. rev-vdW-DF2's also tested for a magnet, and the other methods have spin only where it found one. Wavenumbers are with the slab held still, so by the reduced mass the stretch of a bond to one of its atoms is too low, by up to about half where that atom is much the lighter. Reactants and products are each at their lowest found, and apart, from runs that aren't among those timed here. Atoms count as bonded within 1.22 times the sum of their covalent radii plus 0.1 Å, and hollows of different stacking aren't told apart.", "search": "The learned potential PET-MAD began 18 scans and 40 guesses with the bonds half made, and refined the lowest, which it also tried at 24 other places. Another learned potential climbed from 32 copies of the lowest tops. DFT tried 1 of the lowest paths, and a lower one may exist. Moves between sites and conformers are taken to be faster than the step. One calculator jumped between all these structures, which is the likely cause of any warning on its trajectory's energy.", "known_errors": ["Against 15 barriers of small molecules on Ru, Rh, Ir and NiAl, derived from measurements (three are those of functionals that match molecular beams, one of them RPBE), the mean absolute error was 0.41 eV (46% of the mean size) in rev-vdW-DF2, 0.50 (55%) in r²SCAN+rVV10, 0.35 (39%) in optB88-vdW and 0.16 (18%) in RPBE. On average rev-vdW-DF2 put the 7 from the gas 0.56 eV (77%) too low, the 5 splittings on the surface 0.29 eV (31%) too low and the 3 recombinations 0.28 eV (22%) too high. In rev-vdW-DF2, 29 differences between them of over 0.2 eV (0.87 on average) were 58% off, and 86% had the right sign. So rev-vdW-DF2 missed our pass mark (0.2 eV and 25%, with differences under 50% off and 85% right in sign). RPBE met it. Trends between faces are barely tested. No measured case had a halogen, a precursor or a large ligand, or was on Mo or a silicide.", "A random 162 steps were searched again on PET-MAD alone, about three times as hard and from another seed. In rev-vdW-DF2 its top was over 0.1 eV lower (about 14% of a typical barrier) in 24, and that much higher in 11. Only 10 of the lower ones were converged saddles that lead to the products, and those were at most 0.5 eV lower.", "As a test of the program alone, VASP made r²SCAN+rVV10 single points on the same structures for 1099 steps of smaller fragments without spin. Its barriers differed from our DFT code's by a mean 0.004 eV (0.6% of their mean size), and by at most 0.03."], "outcome": "On the lowest proposed path DFT found no saddle, and its start relaxed straight to the products. The top is no stationary point: DFT relaxed it with its reacting coordinates held where PET-MAD's path was highest, and with springs on any other bond within the adsorbate that was about to part.", "rates": {"about": "By transition-state theory, at kT/h over the highest in free energy of the top and the two sides, with no tunnelling, diffusion or count of equivalent paths. Where two fragments meet, a constant is per site, and is to be multiplied by both coverages. The adsorbate's atoms vibrate harmonically on a rigid slab, with imaginary modes and those under 50 cm⁻¹ raised to that, which understates the entropy of what is loosely bound.", "°C": [200, 300, 400], "backward": {"rev-vdW-DF2_zero_point_change_to_the_top_eV": -0.05, "rev-vdW-DF2_prefactor_over_the_top_at_300_°C_per_s": "2.8e+12", "log10_rate_constant_per_s": {"rev-vdW-DF2": [-3.3, -0.5, 1.4], "r²SCAN+rVV10": [-5.1, -2.0, 0.2], "optB88-vdW": [-3.1, -0.3, 1.6], "RPBE": [-3.1, -0.3, 1.6], "range": [2.0, 1.7, 1.4], "range_without_RPBE": [2.0, 1.7, 1.4]}}}, "in_rev-vdW-DF2": {"apart": {"C2H4*": "C to 1 Rh (×2)", "I*": "I to 3 Rh"}, "along_the_path": {"top": {"eV_against_the_top_on_the_structures_mesh": 0.0, "parting_C4–I7_Å": 2.55, "bonded": "C to 1 Rh; I to 3 Rh"}, "after": {"eV_against_the_top_on_the_structures_mesh": -1.41, "parting_C4–I7_Å": 3.67, "bonded": "C to 2 Rh; C to 1 Rh; I to 3 Rh"}}, "at_the_top": {"bonds_to_the_slab_Å": {"C1–Rh(s)": [2.17], "I7–Rh(s)": [2.67, 2.68, 2.71]}, "own_bonds_Å": {"C1–H2": 1.11, "C1–H3": 1.1, "C1–C4": 1.43, "C4–H5": 1.09, "C4–H6": 1.09, "C4–I7": 2.55}, "bader_charge_e": 0.05, "bader_charges_e": {"C1": -0.12, "H2": 0.06, "H3": 0.02, "C4": -0.09, "H5": 0.04, "H6": 0.05, "I7": 0.09}, "work_function_eV": {"clean": 5.43, "with_it": 4.54}, "d_band_centre_of_the_bonded_atoms_when_clean_eV": -1.77, "largest_move_of_a_slab_atom_Å": 0.15, "wavenumbers_cm-1": "201i 57 68 74 123 155 233 373 456 627 855 914 948 1114 1183 1352 1424 2824 2998 3003 3094", "structure_Å": "C1 0.00 0.00 2.29; H2 0.58 -0.95 2.29; H3 0.64 0.86 2.52; C4 -1.17 -0.11 3.12; H5 -1.19 0.41 4.08; H6 -1.76 -1.02 3.06; I7 -2.95 1.46 2.19; Rh(s) -0.25 -0.10 0.14; Rh(s) -1.58 2.29 0.04; Rh(s) -4.37 2.28 0.03; Rh(s) -2.99 -0.13 0.03"}}, "notes": ["CH2CH2I* has no energy, as it relaxed to C2H4* + I*."], "run_times": ["a search for a fragment's poses with the learned potential PET-MAD (71 atoms): 422 s on 16 vCPUs (AMD EPYC).", "a search for a step's saddles with the learned potential PET-MAD (71 atoms): 787 s on 16 vCPUs (AMD EPYC).", "rev-vdW-DF2 search for a saddle and its ends in our DFT code, with the learned potential PET-MAD choosing the steps (71 atoms): 465 s on 16 vCPUs (AMD EPYC).", "rev-vdW-DF2 relaxation of a slab in our DFT code (64 atoms): 27 s on 16 vCPUs (AMD EPYC).", "rev-vdW-DF2 single point on a slab in our DFT code, with a search for lower electronic states, 3 runs (64 to 71 atoms): 18 to 425 s each on 16 vCPUs (AMD EPYC).", "r²SCAN+rVV10 single point on a slab in our DFT code, with a search for lower electronic states, 2 runs (64 to 71 atoms): 101 to 156 s each on 16 vCPUs (AMD EPYC).", "optB88-vdW single point on a slab in our DFT code, with a search for lower electronic states, 2 runs (64 to 71 atoms): 40 to 57 s each on 16 vCPUs (AMD EPYC).", "RPBE single point on a slab in our DFT code, with a search for lower electronic states, 2 runs (64 to 71 atoms): 29 to 52 s each on 16 vCPUs (AMD EPYC).", "searches for saddles and their ends with a learned potential, and not DFT (71 atoms): 19 s on one shared H100.", "rev-vdW-DF2 force constants of an adsorbate by finite differences in our DFT code, 2 runs (71 atoms): 228 to 412 s each on 16 vCPUs (AMD EPYC)."]}